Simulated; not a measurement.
{"formula": "Sc2Zn2Al", "space_group": "P4/mbm", "property": "Bader charges", "method": {"name": "r²SCAN, with Bader's analysis of the density", "program": "our DFT code", "known_error": "In our tests on over 100 crystals, our DFT code's and VASP's mean charges of an element differed by 0.01 e in the median, and by about 0.3 e at most, in perchlorates, where our DFT code's match a calculation with all the electrons."}, "notes": ["A Bader charge is not an oxidation state: in a salt it's usually smaller, and in an alloy it also counts how the atoms share the space.", "Our own script averages the atoms' charges, and gives any maximum of the density on a bond between two like atoms of a non-metal or metalloid to those atoms.", "Electrons between the atoms, as in an electride, count as an atom's unless the density has a maximum there."], "structure": {"cell": {"a": 6.735, "c": 4.054}, "sites": [["Sc", "4g", 0.1702, 0.6702, 0], ["Zn", "4h", 0.3704, 0.8704, 0.5], ["Al", "2b", 0, 0, 0.5]], "relaxed_in": "r²SCAN", "starting_structure": "a calculated one from the Alexandria database"}, "values": {"mean_charges_e": {"Sc": 1.48, "Zn": -1.5, "Al": 0.04}, "mean_basin_volumes_Å3": {"Sc": 12.3, "Zn": 23.5, "Al": 20.2}}, "ground_state": {"method": "r²SCAN", "program": "our DFT code", "energy_above_hull_meV_per_atom": 35, "magnetic_order": "none"}, "run_times": {"this_property": ["Our DFT code, r²SCAN single point with Bader charges (10 atoms, 504 k-points): 38 s on 4 vCPUs (AMD EPYC)."]}}